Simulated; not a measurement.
{"formula": "Au3Sn2Bi2", "space_group": "C2/m", "property": "Mössbauer parameters", "of": {"nucleus": "197Au"}, "method": {"name": "r²SCAN+rVV10", "program": "dft", "known_error": "Those of linear gold(I) were 11 to 38% too small, and those of square-planar gold(III) up to 1.9 mm/s off, most of all where the measured one is near zero."}, "notes": ["Spin–orbit coupling is left out, which can move the gradients at and beside Au, Sn and Bi. In our tests it moved some heavy elements' by next to nothing, and Bi's in Bi₂Se₃ by over half.", "The line was fitted to shifts from −1.47 to +2.45 mm/s, so one outside that range may be further off."], "values": {"sites": {"Au1": {"isomer_shift_mm_per_s": null, "quadrupole_splitting_mm_per_s": 1.62, "Vzz_1e21_V_per_m2": 14.5, "asymmetry": 0.54, "Vzz_axis": "at 74° to its shortest bond (to Sn)"}, "Au2": {"isomer_shift_mm_per_s": null, "quadrupole_splitting_mm_per_s": 1.39, "Vzz_1e21_V_per_m2": 13.1, "asymmetry": 0.16, "Vzz_axis": "at 72° to its shortest bond (to Sn)"}}}, "structure": {"cell": {"a": 13.621, "b": 4.376, "c": 5.981, "beta": 91.69}, "sites": [["Au", "2a", 0, 0, 0], ["Au", "4i", 0.1721, 0, 0.7434], ["Sn", "4i", 0.4553, 0, 0.2755], ["Bi", "4i", 0.1951, 0, 0.2612]], "relaxed_in": "r²SCAN+rVV10", "starting_structure": "a calculated one from the Alexandria database"}, "ground_state": {"method": "r²SCAN+rVV10", "program": "dft", "energy_above_hull_meV_per_atom": 27, "magnetic_order": "none"}, "notes_on_the_results": {"notes": ["The parameters are for atoms at rest. Velocities are for the γ ray of 77.3 keV. The splitting has the sign of eQVzz, for the ground level's tabulated quadrupole moment Q of +547 mb (Stone, IAEA, INDC(NDS)-0833, 2021). A site's number counts its element's sites in the structure's order.", "At Au1 the isomer shift comes out as +2.43 mm/s.", "At Au2 the isomer shift comes out as +3.01 mm/s.", "By Löwdin's projections in the DFT code, Au1's d orbitals hold 9.63 electrons, and dxy + dx²−y² − (dxz + dyz)/2 − dz² is −0.04, with z along the axis of Vzz; Au2's d orbitals hold 9.62 electrons, and dxy + dx²−y² − (dxz + dyz)/2 − dz² is −0.05, with z along the axis of Vzz. These counts move charge from anions to cations, so they compare only between sites with like neighbours, and to about 0.03 electron. A positive imbalance makes Vzz more positive, but uneven p orbitals, which aren't counted, often outweigh it.", "The isomer shift is against a source in Pt, from the density at the nucleus by a straight line that is fitted to the measured shifts of 12 sites. It misses those by nearly a fifth of their range, so the shift isn't given as a value."]}, "run_times": {"this_property": ["r²SCAN+rVV10 single point with electric field gradients (7 atoms, 2,240 k-points): 2.6 min on 16 vCPUs (Intel Xeon).", "r²SCAN+rVV10 single point with electric field gradients on a coarser k-mesh as a check (7 atoms, 1,050 k-points): 1.8 min on 4 vCPUs (Intel Xeon).", "r²SCAN+rVV10 single point (7 atoms, 540 k-points): 9 s on 16 vCPUs (AMD EPYC).", "Together these used 52 vCPU-minutes."]}}